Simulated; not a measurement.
{"formula": "YTiNbO6", "space_group": "P2_1/c", "property": "refractive index and optical absorption", "method": {"name": "r²SCAN by independent particles, moved to HSE06's gap, without excitons, local fields, phonons or spin–orbit coupling", "program": "dft", "known_error": "In our tests on 54 crystals with direct gaps over 1.2 eV, it missed the refractive index measured below the gap by 3% on average, while Abbe numbers were about a quarter too high, and absorption near the edge was often only half the measured."}, "notes": ["The onsets share the error of HSE06's gap. In our tests on 35 oxides of early transition metals to which it gave over 4 eV, HSE06's gap was always wider than the measured one, mostly an edge of absorption, by 1.0 eV on average.", "The remaining notes are on the crystal's structure and ground state.", "In a wide-gap oxide of Ti, V, Nb, Ta, Mo or W, the gap in r²SCAN is typically 0 to 15% below the measured edge of absorption, by our tests."], "values": {"refractive_index_at_long_wavelengths": 2.16, "electronic_permittivity": 4.69, "refractive_index_at_589_nm": 2.22, "refractive_index_at_589_nm_by_polarisation": {"at 20° from c": 2.16, "at 19° from a": 2.21, "along b": 2.29}, "birefringence_at_long_wavelengths": 0.121, "birefringence_at_589_nm": 0.134, "abbe_number": 30, "onset_of_direct_absorption_at_1_per_μm_eV": 5.16, "onset_above_band_gap_eV": 0.21, "onset_of_direct_absorption_at_10_per_μm_eV": 5.35, "direct_absorption_at_589_nm_per_μm": 0, "efficiency_of_an_ideal_solar_cell_0.5_μm_thick_by_direct_absorption_percent": 0.0}, "structure": {"cell": {"a": 5.179, "b": 14.642, "c": 5.572, "beta": 90.56}, "sites": [["Y", "4e", 0.2441, 0.0002, 0.2366], ["Ti", "4e", 0.1861, 0.6643, 0.1893], ["Nb", "4e", 0.3214, 0.1692, 0.6829], ["O", "4e", 0.0362, 0.0926, 0.5567], ["O", "4e", 0.0841, 0.5868, 0.4122], ["O", "4e", 0.1428, 0.2401, 0.3606], ["O", "4e", 0.3592, 0.7577, 0.3663], ["O", "4e", 0.4169, 0.0852, 0.9092], ["O", "4e", 0.4638, 0.5924, 0.0668]], "relaxed_in": "r²SCAN", "starting_structure": "a calculated one from the Materials Project"}, "ground_state": {"method": "r²SCAN", "program": "dft", "energy_above_hull_meV_per_atom": 7, "magnetic_order": "none"}, "notes_on_the_results": {"notes": ["Every transition is moved up by 1.19 eV, which makes the least direct gap 4.96 eV, as in HSE06. That is also its band gap, to within 0.02 eV.", "The transition across r²SCAN's least direct gap, at Γ, is forbidden or nearly so: its Kane energy 2|p|²/m is under 0.01 eV. The first transition at that point whose mean Kane energy is 1 eV or more lies 0.62 eV higher.", "The polarisations' onsets lie close together: their spread, from where one reaches 1 per μm to where all do, is 0.07 eV.", "Up to 12 eV, the mean ε₂, smoothed by 0.1 eV, has peaks of 7.5 at 6.3 eV and 5.4 at 10.5 eV."]}, "run_times": {"this_property": ["HSE06 single point with band energies (36 atoms, 16 k-points, bands at 4 k-points): 39 s on 16 vCPUs (AMD EPYC).", "r²SCAN single point with independent-particle optics (36 atoms, 36 k-points, 301 bands, k·p interpolation between the k-points): 69 s on 16 vCPUs (AMD EPYC).", "r²SCAN single point with independent-particle optics (36 atoms, 36 k-points, 1 k-point for the optics, 118 empty bands): 42 s on 16 vCPUs (AMD EPYC).", "Together these used 40 vCPU-minutes."]}}